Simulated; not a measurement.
{"formula": "Rb2SnBr6", "space_group": "Fm-3m", "property": "relaxed structure and ground state", "method": {"name": "BLYP", "program": "dft", "in_general": "The crystal is relaxed with density functional theory in a plane-wave PAW code, using BLYP, a GGA functional, with spin. DFT starts from a learned potential's guess (PET-MAD or PET-OMat) where that lies near the starting structure, and from the starting structure too where the guess goes far. A few collinear magnetic orders are tried wherever a moment survives, and the relaxation keeps the starting symmetry unless such an order lowers it. All this is at 0 K, for perfectly ordered crystals, without zero-point energy, spin–orbit coupling, a Hubbard U or long-range dispersion forces."}, "values": {"volume_Å3_per_atom": 40.61, "density_g_per_cm3": 3.49, "formation_energy_eV_per_atom": -1.211, "band_gap_eV": 1.17, "least_direct_gap_eV": 1.17, "magnetic_order": "none"}, "structure": {"cell": {"a": 11.35}, "sites": [["Rb", "8c", 0.25, 0.25, 0.25], ["Sn", "4a", 0, 0, 0], ["Br", "24e", 0.2376, 0, 0]], "relaxed_in": "BLYP", "starting_structure": "a calculated one from the Materials Project", "before_relaxation": {"space_group": "Fm-3m", "cell": {"a": 10.782}, "sites": [["Rb", "8c", 0.25, 0.25, 0.25], ["Sn", "4a", 0, 0, 0], ["Br", "24e", 0.2432, 0, 0]]}}, "notes_on_the_results": {"notes": ["Relaxed Rb₂SnBr₆: space group Fm-3m, 9 atoms in the primitive cell, 40.61 Å³ per atom, 3.49 g/cm³", "Neighbours: Rb has 12 Br at 4.02 Å [RbBr₁₂ cuboctahedron]. Sn has 6 Br at 2.70 Å [SnBr₆ octahedron]. Br has 1 Sn at 2.70 Å and 4 Rb at 4.02 Å.", "Formation energy: −1.211 eV per atom, from bcc Rb (space group Im-3m), grey Sn (space group Fd-3m) and solid Br₂ (space group Cmce).", "Magnetism: no moments survive from a start with parallel spins.", "Band gap (BLYP): 1.17 eV, direct, at Γ."]}, "run_times": {"this_calculation": ["BLYP single point (9 atoms, 3×3×3 k-mesh, spin-polarised): 4 s on 4 vCPUs (AMD EPYC).", "BLYP relaxation, 3 runs (9 atoms): from 4 s (3×3×3 k-mesh, 2 steps) to 9 s (3×3×3 k-mesh, 6 steps) on 4 vCPUs (AMD EPYC), summing to 18 s.", "BLYP single point with band energies, 2 runs (9 atoms, 3×3×3 k-mesh): 4 s (bands at 2 k-points) and 8 s (bands at 22 k-points) on 4 vCPUs (AMD EPYC).", "Together these used 2.3 vCPU-minutes."]}}